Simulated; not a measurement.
{"title": "First ligand exchange, on hydroxylated monoclinic HfO₂(-111), with 2.3 terminal OH, 2.3 bridging OH and 2.3 H₂O per nm²: MoO₂Cl₂ binds at O–H and loses Cl as HCl", "sort": "first ligand exchange", "process": "Steps of this sort occur in a precursor's half-cycle of atomic layer deposition. These molecules and this surface are one of many combinations that were calculated for comparison, and need not be a working process.", "equation": "O–H* + MoO₂Cl₂ → O–MoO₂Cl* + HCl", "notation": "A star marks what is bound to the surface.", "surface": "hydroxylated monoclinic HfO₂(-111), with 2.3 terminal OH, 2.3 bridging OH and 2.3 H₂O per nm²", "molecules": ["MoO₂Cl₂, dichlorodioxomolybdenum", "HCl, hydrogen chloride"], "series": [{"series": "on several surfaces: MoO₂Cl₂ binds at X–H and loses Cl as HCl", "what_changes": "the surface", "here": "hydroxylated monoclinic HfO₂(-111), with 2.3 terminal OH, 2.3 bridging OH and 2.3 H₂O per nm²"}], "method": {"slab": "The slab was cut from the bulk crystal, with 3 trilayers, of which the lowest is held. Water was partly split on it, at places that were sought with the learned potential PET-MAD and ranked in r²SCAN+rVV10. Its back has the same ending, which is held too. The cell has r²SCAN+rVV10's own lattice constants. For this record DFT relaxed all but the 54 held atoms of the slab's 144 (Hf₃₆H₂₄O₈₄), in a periodic cell of 11.87 by 12.09 Å at 114° (1.31 nm²) that is 27.5 Å high. Any DFT that went into making the slab beforehand, as for its lattice constants, was done in our DFT code, another plane-wave PAW code.", "dft": "Plane-wave PAW DFT in VASP 6.6.1, with a cutoff of 500 eV, the Γ point alone, Gaussian smearing of 0.01 eV and a dipole correction. Each gas is one molecule in a box, at the same cutoff. The PAW datasets are VASP's Cl_h, H_GW, Hf_sv_GW, Mo_sv_GW and O_GW_new, whose projectors are applied in real space on slabs. Structures were converged on r²SCAN+rVV10's own forces, to 0.03 eV/Å unless a doubt says otherwise, by our optimiser, in which a learned potential only chooses the next point. Each energy is then a single point from a fresh start, with its total moment held at a whole number. Where a closed shell on a slab had orbitals that polarise easily, or a narrow gap, a start with opposed moments was tried too, and a triplet if that won, if the gap was narrow or, in r²SCAN+rVV10, if one atom had filled and empty levels close together. A molecule with a small gap was tried at other total moments. Other methods began from r²SCAN+rVV10's moments, and on a slab kept an open shell's total. The lowest state is given, and that search can miss a lower one. The values in HSE06-D3(BJ), rev-vdW-DF2 and RPBE are such single points on r²SCAN+rVV10's structures, and not those methods' own minima or saddles. RPBE has no dispersion term, so can put a state that dispersion binds, as it does a large adsorbed molecule, far too high. Short launches in RPBE start each run, seed its spins, and print the charges of r²SCAN+rVV10's orbitals, which they then hold still. Their energies and forces, of which VASP can warn, aren't used.", "search": "Paths were searched with the potential PET-MAD (PET-MAD-S 1.6, learned from r²SCAN without spin), with D3(BJ) added. From 30 choices of reacting atoms it relaxed 224 poses with the bonds half made, tried to climb from 36 of them to saddles, and drove the bonds from 20 other starts, and found 13 paths, repeats included. The choices were of these sorts: at an OH₂ bonded to one Hf, with that group's own hydrogen; at an OH bonded to one Hf, with that group's own hydrogen; at an OH bonded to two Hf, with that group's own hydrogen; at an OH₂ bonded to one Hf, with the proton of a neighbour, an OH bonded to one Hf; at an OH bonded to two Hf, with the proton of a neighbour, an OH bonded to one Hf; at an OH₂ bonded to one Hf, with the proton of a neighbour, an OH bonded to two Hf; at an OH bonded to one Hf, with the proton of a neighbour, an OH₂ bonded to one Hf; at an OH bonded to one Hf, with the proton of a neighbour, an OH bonded to two Hf; and 5 more. A second learned potential made 190 further searches for saddles and relaxed 200 poses of the adsorbed gas. 3 of the lowest paths were then tried in DFT. The record gives one that runs downhill from the gas if there is one, and otherwise the lowest, preferring those without side reactions. Each saddle has a negative curvature in DFT, and was followed down on both sides. A lower path, or another reaction altogether, may exist. Any barrier between the gas and the path's start wasn't searched for in DFT.", "zero_point_terms": "They are harmonic, from the vibrations of 9 atoms at and around the reacting bonds, with all the others held. Each is for r²SCAN+rVV10's own states, and needn't suit a method whose value is between others. DFT's are from central differences of 0.03 Å, which soften the turning of an X–H, so that a free H₂'s or HF's reads up to about 200i cm⁻¹. "}, "known_errors": ["This sort of step missed our check against measurements. Against 4 measured apparent activation energies, of silanes with silica's OH and of water with Al–CH₃, with zero-point terms added, r²SCAN+rVV10 was off by 0.27 eV on average (31% of their mean size), and too low in 2. On the same structures the error was 0.26 eV (30%) in HSE06-D3(BJ), 0.28 eV (33%) in rev-vdW-DF2, 0.48 eV (56%) in RPBE. Of 5 differences over 0.3 eV between those cases, r²SCAN+rVV10 had the right sign in 3, and was off by 0.45 eV (55%) on average. One reference was measured in supercritical CO₂, and one is our slope through two measured rates. No barrier of a metal precursor, or on a nitride, was checked. As a rough test of energies, one molecule's ligand exchanges in r²SCAN+rVV10 released this share of a whole cycle's measured heat, which includes the film's condensation: 72% for Al₂O₃. These checks, and any counts of repeated searches, are from calculations in our DFT code, another code. On our DFT code's structures for 81 cases, VASP's barriers and energies differed from that code's by a mean 0.016 eV in r²SCAN+rVV10 (1.4% of their mean size), by 0.009 eV or less in HSE06-D3(BJ) and RPBE (under 1%), and by 0.031 eV in rev-vdW-DF2 (3%). In the 38 quickest of 64 cases that were repeated whole, r²SCAN+rVV10's values differed by a median 0.013 eV (1%). But three of those searches ended with another path or site, and had values up to fourfold, or 1.5 eV, apart.", "In 97 random steps of this kind, searched with one potential, a second search with twice the tries found a path more than 0.1 eV lower, or one with no barrier, in 16, where barriers averaged 0.9 eV. Three slower ones hadn't ended, and neither search can find a mechanism that wasn't among its routes.", "In our DFT code, a finer k-mesh moved barriers and reaction energies by under 0.01 eV on average (under 1%), and by 0.17 eV at most.", "Energies are electronic ones, extrapolated to no smearing, with no zero-point, thermal or entropy terms and no spin–orbit coupling. They hold for this slab and coverage, and the slab's size wasn't varied for this case."], "doubts": ["Some of these results are doubtful; see the notes after them."], "reacting_bonds": {"site_and_mechanism": "at an OH₂ bonded to one Hf, with that group's own hydrogen", "bonds_to_form": ["H139–Cl149", "Mo145–O133"], "bonds_to_break": ["O133–H139"], "bonds_free_to_break_or_stay": ["Mo145–Cl149"]}, "outcome": "One saddle was found on the path. The path's largest rise is from intermediate 1 to the products apart.", "values": [{"quantity": "barrier, for a part of the step", "definition": "The energy of the saddle less that of the path's start.", "eV": {"r²SCAN+rVV10": 0.72, "HSE06-D3(BJ)": 0.66, "rev-vdW-DF2": 0.65, "RPBE": 0.4}, "agreement": "The slab's 3 methods with dispersion span 0.07 eV, or 10% of r²SCAN+rVV10's value.", "zero_point_term_to_add_eV": {"r²SCAN+rVV10": -0.05}}, {"quantity": "saddle's energy from the gas, for a part of the step", "definition": "The energy of the saddle less that of the reactants apart. It's negative where the saddle lies below the gas's level.", "eV": {"r²SCAN+rVV10": -1.6, "HSE06-D3(BJ)": -1.6, "rev-vdW-DF2": -1.21, "RPBE": 0.32}, "agreement": "The slab's 3 methods with dispersion agree on the sign, and span 0.39 eV, or 24% of r²SCAN+rVV10's value. RPBE, without dispersion, has the opposite sign to r²SCAN+rVV10.", "zero_point_term_to_add_eV": {"r²SCAN+rVV10": -0.01}}, {"quantity": "reverse barrier, for a part of the step", "definition": "The energy of the saddle less that of intermediate 1.", "eV": {"r²SCAN+rVV10": 0.83, "HSE06-D3(BJ)": 0.89, "rev-vdW-DF2": 0.73, "RPBE": 0.58}, "agreement": "The slab's 3 methods with dispersion span 0.16 eV, or 19% of r²SCAN+rVV10's value.", "zero_point_term_to_add_eV": {"r²SCAN+rVV10": -0.06}}, {"quantity": "largest rise", "definition": "Each method's own largest rise from one state to a later one, between the reactants and the products, among the states that it calculated. In r²SCAN+rVV10 it's from intermediate 1 to the products apart.", "eV": {"r²SCAN+rVV10": 1.05, "HSE06-D3(BJ)": 0.98, "rev-vdW-DF2": 0.83, "RPBE": 0.4}, "agreement": "The slab's 3 methods with dispersion span 0.22 eV, or 21% of r²SCAN+rVV10's value.", "zero_point_term_to_add_eV": {"r²SCAN+rVV10": -0.15}}, {"quantity": "adsorption energy", "definition": "The energy of the path's start less that of the reactants apart. It's negative where the gas binds. The value includes a change of the surface's own, in which O133–H136 parted. Places near the reacting sites were searched, and DFT also began from the lowest pose of a separate search over the whole face.", "eV": {"r²SCAN+rVV10": -2.32, "HSE06-D3(BJ)": -2.26, "rev-vdW-DF2": -1.87, "RPBE": -0.07}, "agreement": "The slab's 3 methods with dispersion agree on the sign, and span 0.45 eV, or 19% of r²SCAN+rVV10's value. RPBE, without dispersion, has the same sign as r²SCAN+rVV10.", "zero_point_term_to_add_eV": {"r²SCAN+rVV10": 0.03}}, {"quantity": "reaction energy", "definition": "The energy of the products apart less that of the reactants apart. It's negative where the step releases energy. The surface after was relaxed from this path's end, and may not be in its lowest form.", "eV": {"r²SCAN+rVV10": -1.38, "HSE06-D3(BJ)": -1.51, "rev-vdW-DF2": -1.11, "RPBE": -0.12}, "agreement": "The slab's 3 methods with dispersion agree on the sign, and span 0.40 eV, or 29% of r²SCAN+rVV10's value. RPBE, without dispersion, has the same sign as r²SCAN+rVV10.", "zero_point_term_to_add_eV": {"r²SCAN+rVV10": -0.11}}, {"quantity": "reaction energy before anything leaves", "definition": "The energy of the path's end less that of the reactants apart.", "eV": {"r²SCAN+rVV10": -1.92, "HSE06-D3(BJ)": -2.04, "rev-vdW-DF2": -1.58, "RPBE": -0.13}, "agreement": "The slab's 3 methods with dispersion agree on the sign, and span 0.46 eV, or 24% of r²SCAN+rVV10's value. RPBE, without dispersion, has the same sign as r²SCAN+rVV10.", "zero_point_term_to_add_eV": {"r²SCAN+rVV10": -0.06}}, {"quantity": "desorption energy of what leaves", "definition": "The energy of the products apart less that of the path's end. It includes the surface's relaxation afterwards, and no barrier to it was searched for.", "eV": {"r²SCAN+rVV10": 0.53, "HSE06-D3(BJ)": 0.53, "rev-vdW-DF2": 0.47, "RPBE": 0.01}, "agreement": "The slab's 3 methods with dispersion agree on the sign, and span 0.06 eV, or 11% of r²SCAN+rVV10's value.", "zero_point_term_to_add_eV": {"r²SCAN+rVV10": -0.05}}], "notes": ["Where two minima follow each other on the path, the saddle between them wasn't located. They can differ in conformation or in bonding.", "A separate search over sites and conformers found no product of this equation alone that lies more than 0.05 eV below this path's.", "No rate is given, since the barrier or the vibrations that were calculated don't support one.", "HSE06-D3(BJ)'s exact exchange is on VASP's coarser grid (PRECFOCK = Fast). "], "states": {"about": "All of these are r²SCAN+rVV10's, unless a key names another method. An atom's number is its place in the cell, and a bonded neighbour is any atom within about 1.3 times the sum of the covalent radii, which at a saddle can be a mere contact. Energies count from the surface before the step, with any arriving gas far away. An imaginary wavenumber is from DFT's curvature along a direction that the optimiser's model gave, so its size is roughly a lower limit. Stiff vibrations are the harmonic ones above 1300 cm⁻¹, of the atoms around the reacting bonds alone. A slab's gap and edges are those of the whole thin slab at its k-points, surface states and underside included, so they aren't the material's own. Where a molecule has no bound empty level, its LUMO is a state of its box. The dipole is the whole cell's, and is positive where its positive end is on top. Bader's charges are from VASP's smooth valence density, in basins that critic2 found, and in tests lay up to 0.23 e from those of our DFT code (about 6% of Si's, and 10% of H's). ", "in_order": [{"state": "the surface before the step", "is": "a minimum", "lengths_Å": {"O133–H139": 0.97}, "stiff_vibrations_per_cm": [1654, 2877, 3713], "bonded_neighbours_Å": {"O133": "H139 0.97, H136 1.01, Hf114 2.28", "H139": "O133 0.97"}, "bader_charges_e": {"O133": -1.34, "H139": 0.67}, "gap_eV": {"r²SCAN+rVV10": 4.82, "HSE06-D3(BJ)": 5.85}, "band_edges_from_the_vacuum_eV": {"r²SCAN+rVV10": {"highest_filled": -6.56, "lowest_empty": -1.74}, "HSE06-D3(BJ)": {"highest_filled": -7.28, "lowest_empty": -1.43}}, "dipole_e_Å": 0.0}, {"state": "the arriving gas", "is": "a molecule of MoO₂Cl₂", "lengths_Å": {"Mo145–Cl149": 2.25}, "bonded_neighbours_Å": {"Mo145": "O147 1.68, O146 1.68, Cl149 2.25, Cl148 2.25", "Cl149": "Mo145 2.25"}, "bader_charges_e": {"Mo145": 2.43, "Cl149": -0.47}, "homo_lumo_gap_eV": {"r²SCAN+rVV10": 4.17, "HSE06-D3(BJ)": 5.24}}, {"state": "the path's start", "is": "a minimum", "energy_eV": -2.32, "lengths_Å": {"H139–Cl149": 2.69, "Mo145–O133": 2.25, "O133–H139": 0.97, "Mo145–Cl149": 2.54}, "stiff_vibrations_per_cm": [1372, 2715, 3758], "bonded_neighbours_Å": {"O133": "H139 0.97, Hf114 2.23, Mo145 2.25", "H139": "O133 0.97", "Mo145": "O146 1.68, O147 1.77, O123 2.01, O133 2.25, Cl148 2.29, Cl149 2.54", "Cl149": "Mo145 2.54"}, "bader_charges_e": {"O133": -1.31, "H139": 0.64, "Mo145": 2.63, "Cl149": -0.67, "sum over the atoms from the gas": -0.28}, "gap_eV": {"r²SCAN+rVV10": 2.25, "HSE06-D3(BJ)": 3.31}, "dipole_e_Å": -0.41, "other_bonds_since_the_reactants": "Hf117–O147, O123–Mo145 and O132–H136 formed, and O133–H136 parted"}, {"state": "the saddle", "is": "a saddle", "energy_eV": -1.6, "lengths_Å": {"H139–Cl149": 1.78, "Mo145–O133": 2.0, "O133–H139": 1.06, "Mo145–Cl149": 3.31}, "angles_deg": {"O133–H139–Cl149": 155, "Mo145–Cl149–H139": 46, "H139–O133–Mo145": 102, "Cl149–Mo145–O133": 57}, "stiff_vibrations_per_cm": [2227, 3208], "bonded_neighbours_Å": {"O133": "H139 1.06, Mo145 2.00, Hf114 2.23", "H139": "O133 1.06", "Mo145": "O146 1.68, O147 1.76, O133 2.00, O123 2.06, Cl148 2.28", "Cl149": "none"}, "bader_charges_e": {"O133": -1.26, "H139": 0.63, "Mo145": 2.63, "Cl149": -0.72}, "gap_eV": {"r²SCAN+rVV10": 1.59, "HSE06-D3(BJ)": 2.48}, "dipole_e_Å": -0.71, "other_bonds_since_the_reactants": "Hf117–O147, O123–Mo145 and O132–H136 formed, and O133–H136 parted"}, {"state": "intermediate 1", "is": "a minimum", "energy_eV": -2.43, "lengths_Å": {"H139–Cl149": 2.66, "Mo145–O133": 2.05, "O133–H139": 0.98, "Mo145–Cl149": 5.26}, "stiff_vibrations_per_cm": [3249, 3548], "bonded_neighbours_Å": {"O133": "H139 0.98, Mo145 2.05, Hf114 2.26", "H139": "O133 0.98", "Mo145": "O146 1.67, O147 1.76, O123 1.94, O133 2.05, Cl148 2.35", "Cl149": "Hf116 2.56"}, "bader_charges_e": {"O133": -1.29, "H139": 0.67, "Mo145": 2.64, "Cl149": -0.72}, "gap_eV": {"r²SCAN+rVV10": 2.04, "HSE06-D3(BJ)": 3.01}, "dipole_e_Å": -0.48, "other_bonds_since_the_reactants": "Hf116–Cl149, Hf117–O147, O123–Mo145 and O132–H136 formed, and Hf117–O123 and O133–H136 parted"}, {"state": "the path's end", "is": "a minimum", "energy_eV": -1.92, "lengths_Å": {"H139–Cl149": 1.32, "Mo145–O133": 1.84, "O133–H139": 1.73, "Mo145–Cl149": 4.25}, "stiff_vibrations_per_cm": [2324, 3303], "bonded_neighbours_Å": {"O133": "Mo145 1.84, Hf114 2.22", "H139": "Cl149 1.32", "Mo145": "O146 1.70, O147 1.79, O133 1.84, O123 2.14, Cl148 2.30", "Cl149": "H139 1.32"}, "bader_charges_e": {"O133": -1.12, "H139": 0.4, "Mo145": 2.63, "Cl149": -0.42}, "gap_eV": {"r²SCAN+rVV10": 2.55, "HSE06-D3(BJ)": 3.63}, "dipole_e_Å": -0.39, "other_bonds_since_the_reactants": "Hf117–O147, O123–Mo145 and O132–H136 formed, and O133–H136 parted"}, {"state": "the surface after the step", "is": "a minimum", "lengths_Å": {"Mo145–O133": 1.8}, "stiff_vibrations_per_cm": [3246], "bonded_neighbours_Å": {"O133": "Mo145 1.80, Hf114 2.22", "Mo145": "O146 1.71, O147 1.79, O133 1.80, O123 2.18, Cl148 2.29"}, "bader_charges_e": {"O133": -1.06, "Mo145": 2.62}, "gap_eV": {"r²SCAN+rVV10": 2.74, "HSE06-D3(BJ)": 3.81}, "band_edges_from_the_vacuum_eV": {"r²SCAN+rVV10": {"highest_filled": -6.95, "lowest_empty": -4.21}, "HSE06-D3(BJ)": {"highest_filled": -7.69, "lowest_empty": -3.88}}, "dipole_e_Å": -0.29, "other_bonds_since_the_reactants": "Hf117–O147, O123–Mo145 and O132–H136 formed, and O133–H136 parted"}, {"state": "the leaving gas", "is": "a molecule of HCl", "lengths_Å": {"H139–Cl149": 1.28}, "stiff_vibrations_per_cm": [2971], "bonded_neighbours_Å": {"H139": "Cl149 1.28", "Cl149": "H139 1.28"}, "bader_charges_e": {"H139": 0.3, "Cl149": -0.3}, "homo_lumo_gap_eV": {"r²SCAN+rVV10": 7.8, "HSE06-D3(BJ)": 8.31}}]}, "structures": {"about": "Positions in Å of the reacting groups and the atoms that hold them, with the vacuum along +z. The slab is periodic in its plane, so two bonded atoms may be printed a cell apart. The minima and saddles are r²SCAN+rVV10's.", "the path's start": "Hf114 4.50 3.31 14.99; Hf117 4.38 -0.22 15.19; O123 3.07 1.77 15.82; O133 4.94 2.94 17.15; H139 4.92 3.75 17.66; Mo145 3.30 1.54 17.81; O146 1.78 0.95 18.22; O147 4.19 0.09 17.35; Cl148 4.22 1.90 19.88; Cl149 2.25 3.85 17.96", "the saddle": "Hf114 4.50 3.33 14.94; Hf117 4.37 -0.22 15.18; O123 3.14 1.78 15.79; O133 4.79 3.11 17.14; H139 4.45 3.93 17.72; Mo145 3.62 1.63 17.79; O146 2.02 1.73 18.29; O147 3.96 -0.05 17.35; Cl148 4.81 1.63 19.73; Cl149 3.32 4.76 18.81", "the path's end": "Hf114 4.50 3.32 14.95; Hf117 4.35 -0.20 15.21; O123 3.17 1.75 15.72; O133 4.72 3.17 17.15; H139 4.67 4.73 17.90; Mo145 3.72 1.76 17.79; O146 2.14 2.16 18.24; O147 3.95 0.05 17.35; Cl148 4.84 1.70 19.80; Cl149 4.57 5.85 18.60"}, "notes_on_the_results": {"doubts": ["O133–H139 parted between intermediate 1 and the path's end, where no saddle was located, so the saddles given are those of other parts of the step.", "By the path's start, O133–H136 parted too. The equation doesn't show that, and the energies include it."]}, "run_times": ["search for the step's paths with the learned potential PET-MAD and D3(BJ) (149 atoms): 11,309 s on 16 vCPUs (AMD EPYC).", "first guesses at the step's saddles with the learned potential PET-MAD and D3(BJ) (149 atoms): 714 s on 16 vCPUs (AMD EPYC).", "searches for saddles and their ends with a learned potential, and not DFT, 3 runs (149 atoms): 31 to 578 s each on one shared H100.", "turning groups about their bonds, with no energies: 4 s on 4 vCPUs (AMD EPYC).", "relaxations with a learned potential, and not DFT, 2 runs (147 to 149 atoms): 40 to 55 s each on one shared H100.", "checks of the proposed structures with the learned potential PET-MAD and D3(BJ), 2 runs (149 atoms): 55 to 524 s each on 8 vCPUs (AMD EPYC).", "r²SCAN+rVV10 relaxation in VASP, with the learned potential PET-MAD choosing the steps, 11 runs (144 to 149 atoms): 471 to 4,459 s each on 32 vCPUs (AMD EPYC, Intel Xeon).", "r²SCAN+rVV10 single point in VASP, after a rough start in RPBE, 15 runs (144 to 149 atoms): 398 to 1,017 s each on 32 vCPUs (AMD EPYC, Intel Xeon).", "r²SCAN+rVV10 relaxation of a molecule in VASP, with the learned potential PET-MAD choosing the steps, 2 runs (2 to 5 atoms): 65 to 668 s each on 8 vCPUs (AMD EPYC).", "r²SCAN+rVV10 single point of a molecule in VASP, after a rough start in RPBE, 2 runs (2 to 5 atoms): 131 to 157 s each on 8 vCPUs (AMD EPYC).", "r²SCAN+rVV10 search for saddles and their ends in VASP, with the learned potential PET-MAD choosing the steps (149 atoms): 54,486 s on 32 vCPUs (AMD EPYC).", "search for the lowest product with the learned potential PET-MAD and D3(BJ) (149 atoms): 565 s on 16 vCPUs (AMD EPYC).", "rev-vdW-DF2 single point of a molecule in VASP, after a rough start in RPBE, 2 runs (2 to 5 atoms): 37 to 395 s each on 8 vCPUs (AMD EPYC).", "RPBE single point of a molecule in VASP, after a rough start in RPBE, 2 runs (2 to 5 atoms): 21 to 190 s each on 8 vCPUs (AMD EPYC).", "HSE06-D3(BJ) single point of a molecule in VASP, after a rough start in RPBE, 2 runs (2 to 5 atoms): 42 to 81 s each on 8 vCPUs (AMD EPYC).", "rev-vdW-DF2 single point in VASP, after a rough start in RPBE, 6 runs (144 to 149 atoms): 481 to 1,135 s each on 16 vCPUs (AMD EPYC, Intel Xeon).", "RPBE single point in VASP, after a rough start in RPBE, 6 runs (144 to 149 atoms): 295 to 777 s each on 16 vCPUs (AMD EPYC, Intel Xeon).", "HSE06-D3(BJ) single point in VASP, after a rough start in RPBE, 6 runs (144 to 149 atoms): 1,677 to 2,589 s each on 32 vCPUs (AMD EPYC, Intel Xeon).", "r²SCAN+rVV10 force constants by finite differences in VASP, 6 runs (144 to 149 atoms): 2,911 to 12,263 s each on 32 vCPUs (AMD EPYC).", "r²SCAN+rVV10 force constants by finite differences in VASP, 2 runs (2 to 5 atoms): 515 to 1,636 s each on 8 vCPUs (AMD EPYC)."]}